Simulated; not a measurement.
{"formula": "Ba2LuTcO6", "space_group": "Fm-3m", "property": "relaxed structure and formation energy", "method": {"name": "r²SCAN", "program": "dft", "known_error": "On oxides and halides in our tests, it missed measured formation enthalpies by 0.07 eV per atom and volumes by 1% on average. Its competing phases and elements may have used any of our builds. Put on one zero, their energies agreed within 0.13 meV per atom in nine of ten, but about one magnetic run in fifty ended in another state."}, "notes": ["A learned potential took the relaxation's first steps, and DFT finished it. No distortion of lower symmetry was looked for, except any that an order of spins or orbitals brings, so the crystal may be unstable against one.", "The hull is built from a list of measured and predicted phases of these elements, in the same method. Most of those were relaxed by a learned potential and then loosely by DFT, which in a few left the potential's cell as it was.", "In our tests the cohesive energies of 22 transition metals missed by 0.4 eV per atom on average, and a compound carries its elements' errors in proportion.", "The density takes Tc's mass number as 98.", "The states at the Fermi level are averaged over about 0.1 eV.", "The formation energy is relative to bcc Ba, hcp Lu (ferromagnetic in r²SCAN, unlike the real metal; the moments lower that metal by about 25 meV per Lu atom), hcp Tc and O₂ molecules.", "Our list of phases has no other structure of this formula, so none was compared.", "Technetium has no stable isotope, so this crystal is radioactive.", "Without a U, r²SCAN can turn an insulating oxide or halide with moments into a metal.", "r²SCAN can give a metal moments that are too large, or that the real one lacks, and can choose the wrong order."], "caution": "Some of these results are doubtful; see the notes after them.", "values": {"formation_energy_eV_per_atom": -2.906, "energy_above_hull_meV_per_atom": 0, "cohesive_energy_eV_per_atom": 6.08, "band_gap_eV": 0.0, "states_at_fermi_level_per_eV_per_atom": 0.49, "unenhanced_sommerfeld_coefficient_mJ_per_K2_per_mol_of_atoms": 1.15, "density_g_per_cm3": 7.48, "volume_Å3_per_atom": 14.28, "magnetic_order": "ferromagnetic", "kind_of_order_is_decided_in_this_method": true, "net_moment_μB_per_formula_unit": 2.0, "dimensions_of_bonding": 3, "is_polar": false, "nearest_neighbours_Å": {"Tc–O": 1.97, "Lu–O": 2.18, "Ba–O": 2.94}, "neighbours": {"Ba": "12 O at 2.94 Å [BaO₁₂ cuboctahedron]", "Lu": "6 O at 2.18 Å [LuO₆ octahedron]", "Tc": "6 O at 1.97 Å [TcO₆ octahedron]", "O": "1 Tc at 1.97 Å, 1 Lu at 2.18 Å and 4 Ba at 2.94 Å"}, "shortest_distances_of_other_pairs_Å": {"Ba–Lu": 3.59, "Ba–Tc": 3.59}, "lowest_mixture_of_other_formulas": [{"formula": "Ba3Lu2TcO9", "space_group": "P-3m1", "share_of_atoms": 0.5, "formation_energy_eV_per_atom": -3.017, "structure_is_by_analogy": true}, {"formula": "Ba3LuTc2O9", "space_group": "P6_3/mmc", "share_of_atoms": 0.5, "formation_energy_eV_per_atom": -2.734, "structure_is_by_analogy": true}], "energy_above_that_mixture_meV_per_atom": -30}, "structure": {"cell": {"a": 8.297}, "sites": [["Ba", "8c", 0.25, 0.25, 0.25], ["Lu", "4a", 0, 0, 0], ["Tc", "4b", 0.5, 0.5, 0.5], ["O", "24e", 0.2632, 0, 0]], "relaxed_in": "r²SCAN", "before_relaxation": {"source": "a guess, made by putting other elements into another crystal's structure, and relaxing or resizing it with learned potentials", "space_group": "Fm-3m", "cell": {"a": 8.262}, "sites": [["Ba", "8c", 0.25, 0.25, 0.25], ["Lu", "4a", 0, 0, 0], ["Tc", "4b", 0.5, 0.5, 0.5], ["O", "24e", 0.2639, 0, 0]]}}, "notes_on_the_results": {"notes": ["Through its 12 O, Ba shares faces with 6 Ba, 4 Lu and 4 Tc, and corners with 12 Ba. Through its 6 O, Lu shares faces with 8 Ba, and corners with 6 Tc. Through its 6 O, Tc shares faces with 8 Ba, and corners with 6 Lu.", "The relaxed crystal is itself among the listed phases, one built by analogy with a form of Ba₂ErReO₆.", "The Tc ions lie on a symmetry axis and, by a rough count from the net moment, may have their d level partly filled. Uniform strains that split it led to no clearly lower state, but no run started from a Jahn–Teller distortion that alternates from ion to ion. So r²SCAN could have missed a gap that needs such a distortion, or an order of the orbitals or charges."]}, "run_times": {"relaxation_and_ground_state": ["The learned potential PET-MAD, first guess at the structure, which DFT may not use (10 atoms): 7 s on 4 vCPUs (AMD EPYC).", "r²SCAN single point, 12 runs: from 7 s (10 atoms, 5×5×5 k-mesh, light settings) to 30 s (10 atoms, 9×9×9 k-mesh, spin-polarised) on 4 vCPUs (Intel Xeon), summing to 3.1 min.", "r²SCAN single point, 2 runs (spin-polarised): 18 s (40 atoms, 64 k-points, light settings) and 26 s (20 atoms, 288 k-points) on 16 vCPUs (Intel Xeon).", "r²SCAN relaxation, 2 runs (spin-polarised): 13 s (10 atoms, 7×7×7 k-mesh, 5 steps) and 35 s (20 atoms, 150 k-points, 7 steps) on 16 vCPUs (Intel Xeon).", "r²SCAN single point with band energies (10 atoms, 9×9×9 k-mesh, bands at 68 k-points, spin-polarised): 16 s on 16 vCPUs (Intel Xeon).", "r²SCAN single point with band energies, 2 runs (10 atoms, 9×9×9 k-mesh, spin-polarised): 29 s (bands at 15 k-points) and 46 s (bands at 16 k-points) on 4 vCPUs (Intel Xeon).", "Together these used 47 vCPU-minutes."]}}